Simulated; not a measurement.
{"material": "amorphous SiO₂/largely crystalline HfO₂ with an oxide layer of 50% Yb and 50% Zr, at 3.6×10¹⁴ cations/cm²", "family": "thinner and thicker dipole layers between amorphous silica and largely crystalline hafnia", "design": {"dopant": "Zr", "codopant": "Yb", "share": 50, "cations": 4}, "added_cations_1e14_per_cm2": {"Yb": 1.81, "Zr": 1.81}, "method": "Learned potentials made this structure. NEP89 quenched the two films, and PET-MAD relaxed them, and then, with every mass set to 25 u, melted the middle of the stack at 5000 K, held it at 3200 K for 4.5 ps, cooled it to 1400 K in 9 ps and then to 100 K, and relaxed it. r²SCAN in VASP at 420 eV (PAW, Γ point, dipole correction) then relaxed it for up to 12 steps, towards 0.12 eV/Å. Atoms tagged 0 stayed where the potentials put them, and those tagged 2 moved as one body. A threshold shift is the vacuum step of a blank, which is the same stack with a layer of HfO₂, less this stack's. The learned potential is poor for open 4f shells, so it melted Lu in place of Yb, and only the DFT relaxation tells the two apart. There Yb is trivalent, with its 4f electrons held in the core, so their levels are left out of the gap. Our DFT code has no PAW file of Eu, Gd or Yb with 4f in the core, so VASP calculated these cells. The undoped ones are our DFT code's. The blank's layer has as many cations as this one. What HSE06 adds to the blank is taken from a blank with eight. No cell was tested for whether bonds still join the silica to the hafnia.", "check_against_measurements": "At this dose the method failed its check. With La, Al and Y, mean shifts from the blank were 0.165 V off, where predicting no shift gives 0.166, though the three came out in the measured order. From the stack with no layer, which wasn't the check's zero, they were 0.05 V off. The measured values were interpolated or scaled from other doses, and the other elements and quantities are unchecked at this one. No measured shift was compared for Yb. No measured shift was compared for Zr.", "limits": "There is no silicon channel, gate metal or fixed charge, and the layer was put at the interface by hand. The potentials have no explicit long-range electrostatics. PET-MAD's energies favour large dipoles more than r²SCAN's do, so it probably exaggerates differences between layers. The slab's free faces can set its gap. The melt's height is fixed by an assumed volume for each oxide, which the added thickness mostly repeats.", "note": "This is one small glass. Its step scatters from glass to glass by 0.6 to 1.2 V, depending on the layer, so only the mean of many is a prediction. A state's shares are of its weight inside VASP's PAW spheres, and another division would give other shares.", "zero_of_the_shifts": "The blank only adds HfO₂ to HfO₂, which should shift nothing, yet its vacuum step lies 0.21 ± 0.05 V from that of the stack with no layer, for an unknown cause. So the zero of these shifts is unsure by about that much, and those from the blank were mostly more negative than the measured ones. This layer's mean shift is negative from the blank and positive from the stack with no layer, so the calculation doesn't show which way it moves a threshold.", "threshold_shift_of_all_cells_V": {"mean": -0.121, "standard_error": 0.069, "cells": 128, "mean_from_the_stack_with_no_layer": 0.092}, "r2SCAN": {"vacuum_step_hafnia_less_silica_eV": -1.118, "slab_gap_eV": 4.605, "highest_filled_state_shares": {"O": 0.95, "Si": 0.0, "Hf": 0.05, "Yb": 0.0, "Zr": 0.0}, "lowest_empty_state_shares": {"O": 0.15, "Si": 0.0, "Hf": 0.84, "Yb": 0.0, "Zr": 0.0}, "threshold_shift_V": -0.725, "largest_force_left_eV_per_angstrom": 0.799, "dopants": {"Yb": {"effective_coordination_number": 4.2, "oxygen_bond_angstrom": 2.122, "share_of_its_oxygens_on_Si": 0.56, "share_of_its_oxygens_on_Hf": 0.67}, "Zr": {"effective_coordination_number": 4.89, "oxygen_bond_angstrom": 2.07, "share_of_its_oxygens_on_Si": 0.5, "share_of_its_oxygens_on_Hf": 0.6}}, "Si_O_Si_bridges": 43, "oxygens_on_one_Si": 10, "O_O_bonds": 0}, "structure_from_the_learned_potentials": {"cell_angstrom": [10.5, 10.5, 28.0], "elements": "O Si O Si O O O Si Si Si Si O O O O O O O Si O O O O O O O O Si Si O O O Si Si Si Si O O O O O Si O Si Si O O Si O O O Si Si Si O O Si O O O O O O O O O O Si Si O O Si O O O Hf Hf O O O O Hf Hf O O Hf O O O Hf Hf O Hf O O O O O O Hf Hf Hf O Hf Hf O O O O O O O O O Hf Hf Hf O O O O Hf Hf O O O Hf O O Hf O Hf Hf O Hf O O O O Hf O O O O O O O Yb O O Zr O Yb Zr O", "tags": "00011100100010000111001100100010110000110000111000011111110011111011111012211122112222122111112111222211121111111112222122222211112121212212222211111111111", "positions_angstrom": [[5.39, 8.342, 5.982], [2.246, 3.444, 6.066], [2.34, 6.485, 8.05], [3.616, 9.026, 10.973], [8.938, 5.239, 10.715], [5.407, 9.207, 14.12], [1.194, 2.421, 5.348], [0.856, 8.887, 6.564], [8.96, 4.06, 9.612], [4.861, 2.137, 6.68], [2.404, 6.354, 6.421], [0.125, 1.775, 7.673], [9.438, 9.526, 10.732], [1.341, 10.381, 6.127], [5.27, 7.155, 8.298], [6.27, 3.005, 6.692], [5.158, 4.375, 8.541], [0.936, 5.89, 17.058], [2.711, 1.592, 10.885], [2.912, 8.357, 15.068], [3.773, 2.955, 5.774], [7.704, 4.504, 8.576], [7.8, 9.222, 12.92], [1.286, 3.64, 14.265], [3.962, 6.274, 6.052], [1.108, 8.76, 8.162], [2.569, 8.103, 10.168], [6.443, 4.4, 7.545], [5.823, 9.786, 6.596], [7.312, 9.922, 6.007], [7.309, 0.381, 10.376], [1.628, 7.661, 5.826], [3.594, 5.646, 14.84], [7.327, 1.904, 10.926], [0.986, 2.712, 8.653], [5.941, 8.342, 9.153], [6.418, 5.698, 6.553], [5.719, 9.681, 8.224], [3.408, 0.114, 10.691], [10.404, 9.513, 13.17], [4.353, 1.982, 8.232], [0.433, 1.247, 6.17], [5.031, 0.62, 6.122], [8.786, 10.09, 6.56], [9.269, 8.929, 12.243], [5.106, 8.549, 10.528], [3.42, 8.679, 12.564], [1.553, 7.498, 9.064], [9.752, 8.802, 6.297], [9.444, 0.815, 5.708], [1.853, 4.984, 5.731], [0.894, 5.106, 13.712], [10.162, 6.179, 11.208], [4.122, 8.249, 13.978], [2.343, 1.73, 12.434], [3.609, 2.923, 10.499], [7.011, 9.293, 14.347], [6.085, 2.654, 10.25], [0.121, 3.906, 9.301], [8.699, 10.322, 8.175], [7.516, 8.342, 9.483], [4.658, 6.706, 14.175], [3.98, 4.132, 14.598], [0.349, 6.818, 9.884], [1.492, 1.723, 9.829], [2.088, 3.343, 7.665], [0.736, 5.34, 12.087], [8.273, 9.802, 9.648], [4.782, 3.024, 9.4], [8.633, 2.629, 10.286], [10.037, 5.636, 14.349], [5.295, 6.881, 6.696], [6.025, 9.359, 17.112], [7.852, 0.629, 22.648], [7.524, 9.379, 20.834], [4.83, 5.884, 18.504], [7.411, 0.559, 17.332], [0.93, 7.693, 18.921], [10.292, 0.634, 22.597], [4.995, 9.385, 20.638], [4.803, 1.694, 14.071], [2.048, 4.144, 17.348], [1.161, 4.129, 21.123], [2.601, 4.128, 22.65], [5.042, 7.633, 22.596], [8.997, 5.879, 22.223], [8.868, 0.602, 18.812], [7.852, 4.129, 22.652], [2.274, 2.379, 20.835], [9.908, 2.366, 18.532], [7.362, 7.692, 17.323], [3.118, 9.501, 17.287], [7.386, 4.075, 17.18], [6.142, 0.684, 18.959], [2.602, 0.628, 22.649], [2.028, 0.816, 15.252], [7.443, 7.923, 15.156], [0.878, 0.547, 18.894], [7.524, 2.38, 20.836], [3.746, 5.878, 22.224], [3.747, 9.377, 22.223], [6.411, 4.13, 21.124], [8.53, 2.299, 16.977], [9.992, 5.893, 18.486], [10.014, 9.345, 18.488], [2.274, 9.379, 20.835], [6.151, 4.078, 18.906], [6.138, 5.902, 17.014], [8.865, 4.171, 18.643], [0.887, 4.184, 19.011], [0.829, 2.49, 17.13], [3.396, 5.87, 16.508], [6.063, 2.312, 16.84], [3.651, 0.808, 18.795], [4.779, 2.444, 18.445], [1.16, 0.629, 21.124], [8.998, 2.379, 22.225], [10.292, 4.134, 22.593], [10.246, 2.386, 20.639], [8.864, 7.58, 18.746], [7.852, 7.629, 22.649], [1.161, 7.629, 21.121], [8.997, 9.379, 22.224], [2.601, 7.627, 22.647], [10.245, 9.388, 20.637], [10.245, 5.888, 20.638], [4.678, 9.432, 18.567], [0.686, 9.121, 16.723], [8.562, 9.384, 17.061], [2.18, 7.651, 17.198], [2.274, 5.877, 20.835], [2.194, 0.82, 17.331], [6.411, 7.629, 21.123], [3.628, 7.506, 18.604], [6.41, 0.628, 21.123], [8.583, 5.908, 16.777], [7.524, 5.878, 20.837], [10.292, 7.634, 22.594], [6.126, 7.613, 19.005], [3.746, 2.378, 22.225], [4.996, 2.385, 20.641], [5.042, 4.133, 22.596], [5.042, 0.63, 22.595], [4.995, 5.888, 20.639], [7.286, 0.271, 15.074], [2.157, 6.035, 14.175], [7.288, 2.042, 12.535], [1.203, 9.533, 14.691], [7.253, 4.031, 15.064], [9.396, 7.294, 12.128], [6.584, 2.151, 14.407], [3.595, 4.236, 18.66], [8.12, 5.929, 14.65], [2.895, 2.37, 14.227], [3.324, 2.499, 16.864]]}, "structure_after_r2SCAN": {"cell_angstrom": [10.5, 10.5, 28.0], "elements": "O Si O Si O O O Si Si Si Si O O O O O O O Si O O O O O O O O Si Si O O O Si Si Si Si O O O O O Si O Si Si O O Si O O O Si Si Si O O Si O O O O O O O O O O Si Si O O Si O O O Hf Hf O O O O Hf Hf O O Hf O O O Hf Hf O Hf O O O O O O Hf Hf Hf O Hf Hf O O O O O O O O O Hf Hf Hf O O O O Hf Hf O O O Hf O O Hf O Hf Hf O Hf O O O O Hf O O O O O O O Yb O O Zr O Yb Zr O", "tags": "00011100100010000111001100100010110000110000111000011111110011111011111012211122112222122111112111222211121111111112222122222211112121212212222211111111111", "positions_angstrom": [[5.39, 8.342, 5.982], [2.246, 3.444, 6.066], [2.34, 6.485, 8.05], [3.623, 9.095, 10.92], [8.968, 5.128, 10.762], [5.73, 9.39, 13.815], [1.194, 2.421, 5.348], [0.856, 8.887, 6.564], [8.967, 4.023, 9.57], [4.861, 2.137, 6.68], [2.404, 6.354, 6.421], [0.125, 1.775, 7.673], [9.616, 9.358, 10.525], [1.341, 10.381, 6.127], [5.27, 7.155, 8.298], [6.27, 3.005, 6.692], [5.158, 4.375, 8.541], [1.398, 6.117, 16.73], [2.729, 1.654, 10.877], [3.359, 8.338, 14.914], [3.773, 2.955, 5.774], [7.704, 4.504, 8.576], [8.163, 9.45, 12.724], [1.853, 4.08, 14.551], [3.962, 6.274, 6.052], [1.108, 8.76, 8.162], [2.545, 8.149, 10.181], [6.443, 4.4, 7.545], [5.823, 9.786, 6.596], [7.312, 9.922, 6.007], [7.416, 0.29, 10.432], [1.628, 7.661, 5.826], [4.211, 5.67, 14.375], [7.402, 1.858, 10.83], [0.986, 2.712, 8.653], [5.941, 8.342, 9.153], [6.418, 5.698, 6.553], [5.719, 9.681, 8.224], [3.418, 0.178, 10.653], [10.826, 9.339, 12.857], [4.353, 1.982, 8.232], [0.433, 1.247, 6.17], [5.031, 0.62, 6.122], [8.786, 10.09, 6.56], [9.537, 8.886, 12.078], [5.103, 8.57, 10.514], [3.516, 8.854, 12.548], [1.553, 7.498, 9.064], [9.752, 8.802, 6.297], [9.444, 0.815, 5.708], [1.853, 4.984, 5.731], [1.405, 5.379, 13.626], [10.227, 6.058, 11.19], [4.524, 8.337, 13.771], [2.34, 1.827, 12.417], [3.646, 2.972, 10.503], [7.32, 9.544, 14.116], [6.112, 2.536, 10.165], [0.121, 3.906, 9.301], [8.699, 10.322, 8.175], [7.52, 8.302, 9.457], [5.219, 6.858, 13.834], [4.722, 4.17, 14.097], [0.385, 6.744, 9.881], [1.506, 1.755, 9.833], [2.088, 3.343, 7.665], [0.801, 5.207, 12.074], [8.33, 9.731, 9.623], [4.805, 3.015, 9.391], [8.667, 2.526, 10.068], [10.773, 6.264, 14.348], [5.295, 6.881, 6.696], [6.432, 9.571, 16.737], [8.256, 0.847, 22.233], [7.928, 9.597, 20.42], [5.228, 6.044, 18.115], [7.835, 0.785, 16.958], [1.338, 7.915, 18.552], [10.697, 0.852, 22.182], [5.399, 9.603, 20.223], [5.019, 1.63, 13.805], [2.401, 4.317, 16.846], [1.566, 4.347, 20.708], [3.005, 4.346, 22.235], [5.446, 7.852, 22.182], [9.402, 6.097, 21.808], [9.293, 0.821, 18.412], [8.256, 4.347, 22.237], [2.679, 2.597, 20.421], [10.292, 2.601, 18.159], [7.778, 7.912, 16.994], [3.501, 9.696, 16.994], [7.831, 4.36, 16.805], [6.55, 0.924, 18.549], [3.006, 0.846, 22.234], [2.393, 0.902, 14.96], [7.808, 8.147, 14.86], [1.286, 0.718, 18.538], [7.928, 2.598, 20.421], [4.15, 6.096, 21.81], [4.151, 9.596, 21.808], [6.816, 4.348, 20.71], [8.897, 2.552, 16.639], [10.426, 6.124, 18.121], [10.438, 9.554, 18.084], [2.678, 9.597, 20.42], [6.557, 4.284, 18.516], [6.56, 6.127, 16.662], [9.274, 4.418, 18.272], [1.282, 4.388, 18.588], [1.218, 2.626, 16.793], [3.822, 5.858, 15.988], [6.431, 2.599, 16.415], [4.072, 1.053, 18.39], [5.169, 2.672, 18.042], [1.565, 0.847, 20.709], [9.402, 2.598, 21.81], [10.697, 4.352, 22.179], [10.651, 2.604, 20.224], [9.287, 7.812, 18.382], [8.257, 7.847, 22.234], [1.566, 7.847, 20.706], [9.401, 9.597, 21.809], [3.006, 7.846, 22.233], [10.65, 9.606, 20.223], [10.649, 6.106, 20.223], [5.094, 9.633, 18.174], [1.113, 9.276, 16.318], [8.961, 9.609, 16.691], [2.587, 7.832, 16.821], [2.678, 6.096, 20.42], [2.577, 0.984, 16.998], [6.815, 7.847, 20.709], [4.065, 7.649, 18.147], [6.815, 0.846, 20.708], [9.018, 6.158, 16.451], [7.928, 6.096, 20.422], [10.697, 7.852, 22.179], [6.525, 7.841, 18.624], [4.151, 2.596, 21.81], [5.401, 2.603, 20.226], [5.446, 4.351, 22.181], [5.447, 0.849, 22.181], [5.399, 6.106, 20.225], [7.553, 0.553, 14.78], [2.896, 6.054, 13.433], [7.46, 2.211, 12.397], [1.738, 9.605, 14.255], [7.775, 4.341, 14.709], [9.444, 7.205, 12.113], [6.693, 2.514, 14.212], [3.992, 4.407, 18.185], [8.723, 6.238, 14.301], [3.29, 2.482, 14.083], [3.703, 2.664, 16.382]]}, "run_times": ["melt and quench of 2 cells with the learned potential PET-MAD, 64 runs (155 atoms): 2,494 to 3,785 s each on 4 vCPUs (AMD EPYC, Intel Xeon).", "r²SCAN relaxation in VASP, 128 runs (155 atoms): 905 to 5,719 s each on 16 vCPUs (AMD EPYC, Intel Xeon).", "HSE06 single point in VASP, 4 runs (155 atoms): 1,157 to 1,692 s each on 16 vCPUs (AMD EPYC, Intel Xeon)."]}